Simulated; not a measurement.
{"formula": "Ca2BiCrO6", "space_group": "P2_1/m", "property": "band gap", "method": {"name": "HSE06, without phonons or spin–orbit coupling, but for the values that name the coupling", "program": "dft", "known_error": "In our tests on 44 magnetic insulators of 3d metals, HSE06 missed the measured gap, mostly an edge of absorption, by 0.7 eV on average, and was usually too wide."}, "notes": ["That is with the moments along c, and is only an estimate, since a magnet's band edges may be other states in the two methods.", "Coordinates of k are in the reciprocal axes of the conventional cell.", "The remaining notes are on the crystal's structure and ground state.", "r²SCAN+U can choose the wrong magnetic order, or give one to a crystal that really has none."], "structure": {"cell": {"a": 5.441, "b": 7.956, "c": 5.654, "beta": 89.84}, "sites": [["Ca", "2e", 0.0198, 0.25, 0.4243], ["Ca", "2e", 0.4917, 0.25, 0.9542], ["Cr", "2a", 0, 0, 0], ["Bi", "2d", 0.5, 0, 0.5], ["O", "2e", 0.614, 0.25, 0.542], ["O", "2e", 0.9052, 0.25, 0.0328], ["O", "4f", 0.1912, 0.0554, 0.7034], ["O", "4f", 0.2983, 0.056, 0.1963]], "relaxed_in": "r²SCAN+U (U = 1 eV on Cr)", "starting_structure": "a guess, made by putting other elements into a known structure and scaling its cell"}, "values": {"band_gap_eV": 1.87, "gap_type": "indirect, but nearly direct", "valence_top_at": "zone-boundary point k = (0, 0.5, 0)", "conduction_bottom_at": "Γ", "least_direct_gap_eV": 1.9, "least_direct_gap_at": "Γ", "band_gap_with_spin_orbit_eV": 1.9, "sizes_of_the_largest_moments_within_atomic_spheres_μB": {"Cr": 2.48}}, "ground_state": {"method": "r²SCAN+U", "program": "dft", "energy_above_hull_meV_per_atom": 117, "band_gap_eV": 0.83, "band_gap_with_spin_orbit_eV": 0.86, "magnetic_order": "antiferromagnetic"}, "notes_on_the_results": {"notes": ["The gap with spin–orbit coupling is HSE06's, plus the 0.03 eV that the coupling adds to the gap in r²SCAN+U on this structure.", "The coupling changes the ground state's gap by at most a third, and on average narrows its direct gaps by under a third of the least one, so the bands are taken not to be inverted by it.", "The remaining notes are on the crystal's structure and ground state.", "The crystal lies 117 meV per atom above another structure of this formula, one from OQMD in space group Cmc2_1."]}, "run_times": {"this_property": ["HSE06 single point with band energies (20 atoms, 36 k-points, bands at 7 k-points, spin-polarised): 58 s on 16 vCPUs (AMD EPYC)."]}}